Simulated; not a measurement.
{"formula": "BaGaPO", "space_group": "P3m1", "property": "effective masses", "method": {"name": "r²SCAN without spin–orbit coupling or phonons, as the bare bands' conductivity masses, averaged over each edge's carriers at 300 K", "program": "The DFT code and BoltzTraP2 26.3.1", "known_error": "In our tests against HSE06 with spin–orbit coupling, r²SCAN's mean masses were 8% off for the electrons of 12 semiconductors and 13% off for the holes of nine, which were mostly too light."}, "notes": ["A carrier's mass is the harmonic mean over directions.", "The distance to the next band is the least at one k-point, among the states within 0.1 eV of the edge.", "The remaining notes are on the crystal's structure and ground state.", "The gap in r²SCAN is typically 20 to 30% too narrow, by our tests."], "values": {"electron_mass_mₑ": 0.3, "electron_masses_by_direction_mₑ": {"in the ab plane": 0.23, "along c": 0.83}, "electron_density_of_states_mass_mₑ": 1.0, "effective_density_of_conduction_states_at_300_K_per_cm3": 2.7e+19, "conduction_bottom_at": "M", "distance_to_the_next_conduction_band_eV": 1.3, "hole_mass_mₑ": 0.51, "hole_masses_by_direction_mₑ": {"in the ab plane": 0.37, "along c": 2.5}, "hole_density_of_states_mass_mₑ": 1.2, "effective_density_of_valence_states_at_300_K_per_cm3": 3.2e+19, "valence_top_at": "Γ", "distance_to_the_next_valence_band_eV": 0.0}, "structure": {"cell": {"a": 4.032, "c": 6.189}, "sites": [["Ba", "1a", 0, 0, 0], ["Ga", "1b", "1/3", "2/3", 0.4628], ["P", "1c", "2/3", "1/3", 0.5901], ["O", "1b", "1/3", "2/3", 0.1622]], "relaxed_in": "r²SCAN", "starting_structure": "a calculated one from the Open Quantum Materials Database"}, "ground_state": {"method": "r²SCAN", "program": "dft", "energy_above_hull_meV_per_atom": 71, "magnetic_order": "none"}, "notes_on_the_results": {"notes": ["Two bands meet at the valence top, to within 5 meV."]}, "run_times": {"this_property": ["r²SCAN single point with band energies, 5 runs (4 atoms, 144 k-points): from 7 s (bands at 80 k-points) to 12 s (bands at 320 k-points) on 4 vCPUs (AMD EPYC), summing to 50 s.", "BoltzTraP2, band interpolation and Boltzmann transport (4 atoms, 3 bands, 520 irreducible k-points): 10 s on 4 vCPUs (AMD EPYC).", "Together these used 4.0 vCPU-minutes."]}}